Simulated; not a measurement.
{"formula": "Sc3TiRu4", "space_group": "P4/mmm", "property": "relaxed structure and formation energy", "method": {"name": "r²SCAN", "program": "dft", "known_error": "On alloys and other crystals with few anions or none in our tests, it missed measured formation enthalpies by 0.05 eV per atom and volumes by 1.5% on average. Its competing phases and elements may have used any of our builds. Put on one zero, their energies agreed within 0.13 meV per atom in nine of ten, but about one magnetic run in fifty ended in another state."}, "notes": ["A learned potential took the relaxation's first steps, and DFT finished it. No distortion of lower symmetry was looked for, except any that an order of spins or orbitals brings, so the crystal may be unstable against one.", "The hull is built from a list of measured and predicted phases of these elements, in the same method. Most of those were relaxed by a learned potential and then loosely by DFT, which in a few left the potential's cell as it was.", "In our tests the cohesive energies of 22 transition metals missed by 0.4 eV per atom on average, and a compound carries its elements' errors in proportion.", "The states at the Fermi level are averaged over about 0.1 eV.", "A label such as Sc1 counts that element's sites, in the structure's order.", "The formation energy is relative to hcp Sc (ferromagnetic in r²SCAN, unlike the real metal; the moments lower that metal by about 40 meV per Sc atom), ω-Ti (lower in r²SCAN than its usual form) and hcp Ru.", "Our list of phases has no other structure of this formula, so none was compared."], "structure": {"cell": {"a": 3.15, "c": 12.717}, "sites": [["Sc", "1a", 0, 0, 0], ["Sc", "2g", 0, 0, 0.2525], ["Ti", "1b", 0, 0, 0.5], ["Ru", "2h", 0.5, 0.5, 0.1273], ["Ru", "2h", 0.5, 0.5, 0.3847]], "relaxed_in": "r²SCAN", "before_relaxation": {"source": "a guess, made by putting other elements into another crystal's structure, and relaxing or resizing it with learned potentials", "space_group": "P4/mmm", "cell": {"a": 3.154, "c": 12.763}, "sites": [["Sc", "1a", 0, 0, 0], ["Sc", "2g", 0, 0, 0.2508], ["Ti", "1b", 0, 0, 0.5], ["Ru", "2h", 0.5, 0.5, 0.1268], ["Ru", "2h", 0.5, 0.5, 0.3857]]}}, "values": {"formation_energy_eV_per_atom": -0.638, "energy_above_hull_meV_per_atom": 4, "cohesive_energy_eV_per_atom": 5.88, "band_gap_eV": 0.0, "states_at_fermi_level_per_eV_per_atom": 0.6, "unenhanced_sommerfeld_coefficient_mJ_per_K2_per_mol_of_atoms": 1.41, "density_g_per_cm3": 7.73, "volume_Å3_per_atom": 15.77, "magnetic_order": "none", "dimensions_of_bonding": 3, "is_polar": false, "nearest_neighbours_Å": {"Ti–Ru": 2.67, "Sc–Ru": 2.74}, "neighbours": {"Sc1": "8 Ru at 2.75 Å and 6 Sc (4 at 3.15 and 2 at 3.21 Å)", "Sc2": "8 Ru (4 at 2.74 and 4 at 2.79 Å), 1 Ti at 3.15 Å and 5 Sc (4 at 3.15 and 1 at 3.21 Å)", "Ti": "8 Ru at 2.67 Å, 2 Sc at 3.15 Å and 4 Ti at 3.15 Å", "Ru1": "8 Sc (4 at 2.74 and 4 at 2.75 Å) and 6 Ru (4 at 3.15, 1 at 3.24 and 1 at 3.27 Å)", "Ru2": "4 Ti at 2.67 Å, 4 Sc at 2.79 Å and 5 Ru (1 at 2.93 and 4 at 3.15 Å)"}, "lowest_mixture_of_other_formulas": [{"formula": "ScRu", "space_group": "Pm-3m", "share_of_atoms": 0.5, "formation_energy_eV_per_atom": -0.559, "structure_is_from": "the Materials Project"}, {"formula": "ScTiRu2", "space_group": "P4/mmm", "share_of_atoms": 0.5, "formation_energy_eV_per_atom": -0.725, "structure_is_from": "OQMD"}], "energy_above_that_mixture_meV_per_atom": 4}, "notes_on_the_results": {"notes": ["The relaxed crystal is itself among the listed phases, one built by analogy with a form of Sc₃TiNi₄.", "No lower state came from starting with parallel or opposed spins."]}, "run_times": {"relaxation_and_ground_state": ["The learned potential PET-MAD, first guess at the structure, which DFT may not use (8 atoms): 11 s on 4 vCPUs (Intel Xeon).", "r²SCAN single point, 10 runs: from 6 s (8 atoms, 256 k-points, light settings) to 22 s (16 atoms, 128 k-points, spin-polarised, light settings) on 4 vCPUs (AMD EPYC), summing to 2.0 min.", "r²SCAN single point (16 atoms, 128 k-points, spin-polarised, light settings): 13 s on 16 vCPUs (AMD EPYC).", "r²SCAN relaxation (8 atoms, 288 k-points, 5 steps): 15 s on 4 vCPUs (AMD EPYC).", "r²SCAN relaxation (8 atoms, 676 k-points, 4 steps): 9 s on 16 vCPUs (AMD EPYC).", "r²SCAN single point with band energies (8 atoms, 324 k-points, bands at 198 k-points): 18 s on 4 vCPUs (AMD EPYC).", "Together these used 17 vCPU-minutes."]}}